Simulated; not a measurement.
{"formula": "CoRuAlSi", "space_group": "Pmmm", "property": "optical response and colour of a metal", "method": {"name": "r²SCAN", "program": "dft", "known_error": "In our tests on 21 metals, its reflectance near 633 nm missed the measured one by 4 percentage points in the median, but by 19 to 28 in copper, TiN and AuAl₂, and in an earlier test by 38 in VN."}, "notes": ["The spectrum is that of independent particles, without local fields or spin–orbit coupling. The free electrons' damping isn't calculated, but taken as 0.1 eV. The transitions between bands are smeared by 0.1 eV, and their lifetimes, which would smooth peaks and dips, are left out.", "A reflectance is a flat surface's at normal incidence, and the colour is that of its mirror reflection in daylight. They and ε are means over polarisations. The film is free-standing and has that mean ε, and the sunlight is AM1.5G. The sphere is far smaller than the wavelength, and a value for a range is a mean over photon energy.", "These are the figures of the magnetic order that is given, and can change much with that order. The plasma energy and colour can be far off if the moments are false.", "The lowest plasmon is taken as the first energy at which ε₁ rises through zero with an ε₂ under 2, or under 5 if that zero is sharp. The strongest peak of energy loss can lie far higher. Over 8 eV ε₁ often grazes zero, so the plasmon can be many eV wide, and another zero could have counted. Its energy hasn't been tested against measurement.", "The remaining notes are on the crystal's structure and ground state.", "r²SCAN puts the magnetic metals Cr, Fe and Co too low in energy beside many of their compounds, so one that has been made can seem unstable, most of all where that element is among its competing phases.", "r²SCAN can give a metal moments that are too large, or that the real one lacks, and can choose the wrong order."], "caution": "The crystal's structure or ground state is in some doubt; see the notes after the results.", "values": {"unscreened_plasma_energy_of_free_electrons_eV": 3.75, "least_unscreened_plasma_energy_over_polarisations_eV": 3.22, "polarisation_of_plasmon_and_onset": "along b", "lowest_plasmon_eV": 23.46, "interband_onset_eV": null, "reflectance_percent": {"450 nm": 48, "550 nm": 49, "633 nm": 46, "650 nm": 46}, "permittivity_at_633_nm": {"ε1": 9.0, "ε2": 17}, "interband_ε2": {"0.5 eV": 21, "0.75 eV": 21, "1 eV": 24, "1.25 eV": 21, "1.5 eV": 16, "2 eV": 17, "3 eV": 14, "5 eV": 6.4}, "colour_CIELAB": {"L*": 75, "a*": -2, "b*": 0, "C*": 2}, "sunlight_absorbed_by_an_opaque_piece_percent": 50, "daylight_through_a_10_nm_film_percent": 24, "width_of_hyperbolic_range_eV": 0.0, "absorption_of_a_small_sphere_in_water_um2_per_um3": {"400 to 700 nm": 13, "700 to 1350 nm": 6.0}, "mean_interband_ε2_from_800_to_2500_nm": 21}, "structure": {"cell": {"a": 2.912, "b": 4.014, "c": 4.034}, "sites": [["Co", "1a", 0, 0, 0], ["Ru", "1g", 0, 0.5, 0.5], ["Al", "1f", 0.5, 0.5, 0], ["Si", "1d", 0.5, 0, 0.5]], "relaxed_in": "r²SCAN", "starting_structure": "a calculated one from the Alexandria database"}, "ground_state": {"method": "r²SCAN", "program": "dft", "energy_above_hull_meV_per_atom": 35, "magnetic_order": "antiferromagnetic", "kind_of_order_is_decided_in_this_method": false}, "notes_on_the_results": {"notes": ["The free electrons' plasma energy is 3.75 eV (3.6 along a, 4.3 along b and 3.2 along c). The plasmon is given for light polarised along b, where the crystal conducts best. That polarisation's ε₁ first rises through zero at 0.95 eV, but with an ε₂ of 19 that is too damped to count as a plasmon. The lowest zero that is sharp, or has little loss, is the plasmon at 23.46 eV.", "Up to 8 eV, the mean ε₂ of the transitions between bands has a local peak of 25 at 1.0 eV. For light polarised along b, the ε₂ of the transitions between bands is already over 1 at 0.3 eV, the lowest energy that is looked at, so no onset is given. A clear window, in which it stays under 1 just above the plasmon, is looked for only where the plasmon lies under 5 eV.", "At 633 nm, depending on the polarisation, it reflects 44% along a, 48% along b and 45% along c, a contrast of 4 points.", "Between 0.5 and 5 eV, a small sphere of it in water absorbs with its most prominent peak at 4.44 eV, where its cross-section for each volume is 38 μm² per μm³ and ε is 2.4 + 7.0i for the polarisation that absorbs most. The sphere's plasmon needs ε₁ near −3.5 and a small ε₂.", "From 0.60 eV to 0.94 eV, ε₁ is negative for one polarisation and positive for another, and that is the widest of several such stretches. But to count as hyperbolic it has to be larger in size than ε₂ in both, and no such range is 0.05 eV wide. Within that stretch it comes nearest at 0.74 eV, where ε is 12 + 26i along a, −9.8 + 22i along b and −1.6 + 26i along c.", "The remaining notes are on the crystal's structure and ground state.", "The magnetic order is undecided, since the lowest states are too close to rank with confidence."]}, "run_times": {"this_property": ["r²SCAN single point with independent-particle optics (8 atoms, 2,160 k-points, 1,080-point k-mesh for the optics, 92 bands, k·p interpolation between the k-points, spin-polarised): 84 s on 16 vCPUs (AMD EPYC)."]}}